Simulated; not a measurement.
{"formula": "BaSrGa4O8", "space_group": "Imm2", "property": "lattice thermal conductivity", "of": {"temperature_K": 300}, "method": {"name": "the phonons' Boltzmann equation with three-phonon, four-phonon and isotope scattering, and wave-like tunnelling between branches, on forces from r²SCAN", "program": "The DFT code, phono3py 4.13 and FourPhonon 1.3, with our own scripts for the force constants", "known_error": "In our test of r²SCAN near 300 K on 44 crystals that are bonded in three dimensions, it lay typically 13% above single crystals' measured values and 50% above polycrystals', and one in ten was off by a factor of 2."}, "notes": ["Ba and Sr are ordered here on sites with like surroundings, over which a real sample may mix them at random. The conductivity is the ordered model's. Scattering by disorder is left out, so the disordered alloy's may be several times lower, above all where it mixes unlike masses.", "The conductivity is a mean over directions, for the perfect lattice as it is at 0 K, whether or not that survives to this temperature.", "The force constants were fitted to the forces in 100 randomly displaced supercells, with Born charges found by perturbation theory with r²SCAN.", "The strongest bonds set the cubic forces' share, which says little of a loosely held atom.", "The carriers' medians are weighted by the heat that each mode carries, and that of the free path needn't be the product of the other two. These medians follow whichever modes still carry the heat, so more scattering can raise them.", "Branches are counted from the lowest at each wavevector.", "The phonons' mesh has 630 wavevectors, and a listed mode's share of the heat is that of all its equivalent wavevectors together. The modes nearest Γ also stand for the longer waves that the mesh misses, so their shares, and those of the lowest frequencies, depend on the mesh.", "Tunnelling between branches is in the conductivity, and is left out of the shares of the heat and of the medians.", "An element's sites are numbered in the order in which the structure lists them.", "Wavevectors q are in the reciprocal axes of the conventional cell. After ≡ comes the shortest equivalent one.", "The remaining notes are on the crystal's structure and ground state.", "The gap in r²SCAN is typically 20 to 30% too narrow, by our tests."], "values": {"conductivity_W_per_m_K": 2.3, "conductivity_by_axis_W_per_m_K": {"a": 2.4, "b": 2.2, "c": 2.3}, "isotopically_pure_conductivity_W_per_m_K": 2.3, "conductivity_in_100_nm_grains_W_per_m_K": 1.8, "conductivity_by_axis_within_one_100_nm_grain_W_per_m_K": {"a": 1.8, "b": 1.8, "c": 1.7}, "frequency_below_which_heat_is_carried_in_100_nm_grains_cm-1": {"50%": 56, "90%": 252}, "percent_of_heat_by_the_lowest_three_branches_in_100_nm_grains": 61, "lattice_thermal_diffusivity_mm2_per_s": 1.0, "isochoric_heat_capacity_MJ_per_m3_K": 2.19, "heat_carriers": {"median_free_path_nm": 27, "median_speed_km_per_s": 2.6, "median_lifetime_ps": 8.9, "percent_of_heat_capacity_that_carries_half_the_heat": 0.55}, "frequency_below_which_heat_is_carried_cm-1": {"50%": 44, "90%": 220}, "percent_of_heat_by_frequency_cm-1": {"0 to 50": 56, "50 to 100": 19, "100 to 150": 9, "150 to 200": 4, "200 to 250": 4, "250 to 300": 2, "300 to 350": 2, "over 350": 3}, "percent_of_heat_by_branch": {"1": 23, "2": 27, "3": 21, "4": 1, "5": 1, "6": 2, "7 to 42": 24}, "modes_that_carry_the_most_heat": [{"branch": 3, "at": "q = (0, 0, 1/9)", "equivalent_wavevectors": 2, "frequency_cm-1": 39, "speed_km_per_s": 5.2, "lifetime_ps": 22, "percent_of_heat": 3.8}, {"branch": 3, "at": "q = (1/7, 0, 0)", "equivalent_wavevectors": 2, "frequency_cm-1": 29, "speed_km_per_s": 5.1, "lifetime_ps": 29, "percent_of_heat": 3.5}, {"branch": 2, "at": "q = (1/7, 0, 1/9)", "equivalent_wavevectors": 4, "frequency_cm-1": 27, "speed_km_per_s": 2.9, "lifetime_ps": 41, "percent_of_heat": 3.5}, {"branch": 3, "at": "q = (1/7, 0, 1/9)", "equivalent_wavevectors": 4, "frequency_cm-1": 43, "speed_km_per_s": 4.5, "lifetime_ps": 14, "percent_of_heat": 2.8}, {"branch": 2, "at": "q = (0, 0, 1/9)", "equivalent_wavevectors": 2, "frequency_cm-1": 20, "speed_km_per_s": 2.7, "lifetime_ps": 59, "percent_of_heat": 2.8}, {"branch": 1, "at": "q = (0, 1/5, 0)", "equivalent_wavevectors": 2, "frequency_cm-1": 20, "speed_km_per_s": 2.8, "lifetime_ps": 42, "percent_of_heat": 2.1}, {"branch": 1, "at": "q = (1/7, 0, 1/9)", "equivalent_wavevectors": 4, "frequency_cm-1": 25, "speed_km_per_s": 2.7, "lifetime_ps": 28, "percent_of_heat": 2.1}, {"branch": 3, "at": "q = (0, 1/5, 0)", "equivalent_wavevectors": 2, "frequency_cm-1": 41, "speed_km_per_s": 5.4, "lifetime_ps": 11, "percent_of_heat": 2.0}], "heat_capacity_weighted_anharmonic_linewidth_percent_of_frequency": 2.9, "cubic_forces_at_classical_thermal_displacements_percent_of_harmonic": 18, "four_phonon_percent_of_heat_carrying_phonons_scattering": 13, "tunnelling_percent_of_conductivity": 15}, "structure": {"cell": {"a": 8.446, "b": 9.281, "c": 5.239}, "sites": [["Ba", "2a", 0, 0, 0], ["Sr", "2b", 0, 0.5, 0.4354], ["Ga", "8e", 0.2068, 0.3324, 0.9613], ["O", "4c", 0.2026, 0, 0.5822], ["O", "4d", 0, 0.3223, 0.0701], ["O", "8e", 0.2131, 0.3319, 0.6098]], "relaxed_in": "r²SCAN", "starting_structure": "a calculated one, made by putting other elements into a structure from the Materials Project or the Crystallography Open Database and relaxing it with the learned potential PET-OMat"}, "ground_state": {"method": "r²SCAN", "program": "dft", "energy_above_hull_meV_per_atom": 0, "magnetic_order": "none"}, "notes_on_the_results": {"notes": ["The conductivity would be 14% higher without four-phonon scattering, and unchanged in the relaxation-time approximation.", "Our own correction for the longest sound waves, which phono3py's mesh samples poorly, gives 14% of the conductivity.", "The grains' walls are taken to scatter every phonon. The conductivity in grains includes 0.35 W/(m K) of tunnelling, which was calculated again with the walls' scattering added to the modes' widths. The values by axis within one grain include tunnelling.", "Tunnelling isn't calculated again for the mean values without four-phonon scattering and with one isotope of each element, but is held at 0.35 W/(m K).", "By the fitted force constants, the lowest optical mode at Γ is 73 cm⁻¹, moving the atoms mostly along c, with 78% of its kinetic energy on Ba and 11% on Ga; and the lowest mode of the waves that double the cell, at the zone-boundary point q = (0, 0, 1) ≡ (0, 1, 0), is 45 cm⁻¹, with 42% of its kinetic energy on O (29% on O1 and 11% on O3), 36% on Ga and 13% on Sr. A mode can be low because its atoms are heavy, so these shares needn't show which atom is held most loosely.", "A separate calculation of its harmonic spectrum, by frozen waves, found no imaginary mode at its own wavevectors."]}, "run_times": {"this_property": ["Drawing of randomly displaced supercells: 3 s on 4 vCPUs (Intel Xeon).", "r²SCAN single point, 42 runs: from 17 s (42 atoms, 6 k-points) to 25 s (56 atoms, 4 k-points) on 4 vCPUs (AMD EPYC), summing to 14 min.", "r²SCAN single point, 62 runs: from 8 s (70 atoms, 4 k-points) to 21 s (70 atoms, 2×2×2 k-mesh) on 16 vCPUs, summing to 13 min.", "r²SCAN DFPT permittivity and Born charges with their ground state (14 atoms, 45 k-points, further k-points of its own for the field's response): 15 s on 16 vCPUs (AMD EPYC).", "phono3py and FourPhonon, phonon Boltzmann transport with three-phonon scattering and randomly sampled four-phonon processes, after a fit of force constants to given forces (14 atoms, 630 three-phonon q-points): 4.5 min on 16 vCPUs (Intel Xeon).", "Together these used 5.6 vCPU-hours."]}}